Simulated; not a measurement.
{"formula": "Ba2AuIn12", "space_group": "P4/nbm", "property": "Mössbauer parameters", "of": {"nucleus": "197Au"}, "method": {"name": "r²SCAN", "program": "dft", "known_error": "In our tests on ten salts, and no alloy, its splittings missed the measured ones by 0.4 mm/s on average, and by as much where they were small."}, "notes": ["The parameters are for atoms at rest. They are calculated with harder PAW data than usual. Velocities are for the γ ray of 77.3 keV.", "Spin–orbit coupling is left out, which can move the gradients at and beside Au and In. In our tests it moved some heavy elements' by next to nothing, and Bi's in Bi₂Se₃ by over half.", "The line was fitted to shifts from −1.47 to +2.45 mm/s, so one outside that range may be further off."], "caution": "Some of these results are doubtful; see the notes after them.", "values": {"sites": {"Au": {"isomer_shift_mm_per_s": null, "quadrupole_splitting_mm_per_s": null}}}, "structure": {"origin_choice": 2, "cell": {"a": 6.914, "c": 17.814}, "sites": [["Ba", "4h", 0.75, 0.25, 0.2462], ["Au", "2c", 0.75, 0.25, 0], ["In", "4g", 0.25, 0.25, 0.1805], ["In", "4g", 0.25, 0.25, 0.341], ["In", "8m", 0, 1, 0.0856], ["In", "8m", 0.0724, 0.9276, 0.4291]], "relaxed_in": "r²SCAN", "starting_structure": "a calculated one from the Alexandria database"}, "ground_state": {"method": "r²SCAN", "program": "dft", "energy_above_hull_meV_per_atom": 14, "magnetic_order": "none"}, "notes_on_the_results": {"notes": ["At Au the isomer shift comes out as +2.79 mm/s.", "At Au the quadrupole splitting comes out as 0.24 mm/s in size. That isn't given as a value, since a coarser mesh of k-points changes it by 0.13 mm/s.", "The isomer shift is against a source in Pt, from the density at the nucleus by a straight line that is fitted to the measured shifts of 12 sites. It misses those by nearly a fifth of their range, so the shift isn't given as a value."]}, "run_times": {"this_property": ["r²SCAN single point with electric field gradients, 2 runs (30 atoms, 800 eV cutoff): 2.1 min (72 k-points) and 2.8 min (128 k-points) on 16 vCPUs (Intel Xeon)."]}}